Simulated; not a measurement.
{"formula": "Rb2TlNpF8", "space_group": "I-4m2", "property": "magnetic ground state among collinear orders", "method": {"name": "r²SCAN", "program": "dft", "known_error": "On compounds of Ce, Yb and the actinides in our tests, it told rightly whether a magnet has a net moment or is an antiferromagnet in 29 of 41, and gave moments to 30 of 43 that have no magnetic order."}, "notes": ["The moments are spins alone, and a site's is that within a sphere whose radius is about 0.4 of its atom's shortest bond.", "The values with spin–orbit coupling rest on a further run, with no atom moved and the spins started along c. All the others leave it out. A small change in an actinide's spin doesn't show that the coupling matters little.", "A partly filled 5f shell has several states in r²SCAN, and a calculation can end in one that is up to 0.1 eV per atom above the lowest, with another gap and another ranking of the magnetic orders.", "The moments on neptunium are the spins alone, without the orbital moment, which opposes the spin and is usually as large or larger. The real moments on neptunium, and their order, may be quite different, or they may vanish.", "r²SCAN puts the filled 5f levels of neptunium too high and the empty ones too low, so the real gap may be much wider than r²SCAN's, as it was by 1.5 to 2 eV in our tests of three dioxides."], "caution": "Some of these results are doubtful; see the notes after them.", "structure": {"cell": {"a": 6.162, "c": 12.017}, "sites": [["Rb", "2a", 0, 0, 0], ["Rb", "2c", 0, 0.5, 0.25], ["Tl", "2b", 0, 0, 0.5], ["Np", "2d", 0, 0.5, 0.75], ["F", "16j", 0.2056, 0.2936, 0.6451]], "relaxed_in": "r²SCAN", "starting_structure": "a calculated one from the Alexandria database"}, "values": {"magnetic_order": "ferromagnetic", "kind_of_order_is_decided_in_this_method": false, "net_moment_μB_per_formula_unit": 2.0, "magnetisation_T": 0.1, "site_moments_μB": {"Np": 1.81}, "with_spin_orbit": {"sizes_of_spin_moments_μB": {"Np": 1.69}, "net_spin_moment_μB_per_formula_unit": 1.88}, "without_it_on_the_same_k_points": {"sizes_of_spin_moments_μB": {"Np": 1.81}, "net_spin_moment_μB_per_formula_unit": 2.0}, "list_of_orders": [{"order": "parallel spins", "energy_meV_per_magnetic_atom": 0}, {"order": "spins opposed in none of the Np–Np pairs at 6.16 Å and all at 7.42 Å", "energy_meV_per_magnetic_atom": 0.2}, {"order": "spins opposed in half of the Np–Np pairs at 6.16 Å and half at 7.42 Å", "energy_meV_per_magnetic_atom": 0.2}, {"order": "spins opposed in all of the Np–Np pairs at 6.16 Å and half at 7.42 Å", "energy_meV_per_magnetic_atom": 0.4}]}, "ground_state": {"method": "r²SCAN", "program": "dft", "energy_above_hull_meV_per_atom": 33}, "notes_on_the_results": {"notes": ["By their coarse meshes of k-points, the list's energies can be several meV off.", "The lowest orders that were compared lie within 1 meV per magnetic atom of each other, so in this method the crystal would order only below about 10 K, if at all, unless other pairs of spins couple more strongly.", "The magnetic order is undecided, since the lowest states are too close to rank with confidence. One of them has opposed spins and no net moment, and the values are for another.", "This is the lowest state found from five collinear starts. The list's distances and energies, per Np, are from rougher runs with fewer k-points, on the structure relaxed from parallel spins. With the full k-points, and relaxed only where that promised a gain, the best other state lies 0.2 meV per Np higher. The gap depends on the order: in r²SCAN and on the same k-points, another state, with opposed spins and no net moment, has a gap that is 0.08 eV wider. The list leaves out the state without moments, which lies at +1604."]}}